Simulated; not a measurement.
{"formula": "LaAuGa", "space_group": "Pnma", "property": "Bader charges", "method": {"name": "r²SCAN, with Bader's analysis of the density", "program": "our DFT code", "known_error": "In our tests on over 100 crystals, our DFT code's and VASP's mean charges of an element differed by 0.01 e in the median, and by about 0.3 e at most, in perchlorates, where our DFT code's match a calculation with all the electrons."}, "notes": ["A Bader charge is not an oxidation state: in a salt it's usually smaller, and in an alloy it also counts how the atoms share the space.", "Our own script averages the atoms' charges, and gives any maximum of the density on a bond between two like atoms of a non-metal or metalloid to those atoms.", "Electrons between the atoms, as in an electride, count as an atom's unless the density has a maximum there.", "The values leave out spin–orbit coupling."], "structure": {"cell": {"a": 7.648, "b": 4.628, "c": 7.905}, "sites": [["La", "4c", 0.0038, 0.25, 0.2179], ["Au", "4c", 0.2866, 0.25, 0.9167], ["Ga", "4c", 0.1958, 0.25, 0.5838]], "relaxed_in": "r²SCAN", "starting_structure": "a calculated one from the Alexandria database"}, "values": {"mean_charges_e": {"La": 1.56, "Au": -1.37, "Ga": -0.18}, "mean_basin_volumes_Å3": {"La": 22.3, "Au": 28.0, "Ga": 19.7}}, "ground_state": {"method": "r²SCAN", "program": "our DFT code", "energy_above_hull_meV_per_atom": 43, "magnetic_order": "none"}, "notes_on_the_results": {"notes": ["The remaining notes are on the crystal's structure and ground state.", "The crystal lies 43 meV per atom above another structure of this formula, one from Alexandria in space group Imm2."]}, "run_times": {"this_property": ["Our DFT code, r²SCAN single point with Bader charges (12 atoms, 320 k-points): 23 s on 16 vCPUs (Intel Xeon)."]}}